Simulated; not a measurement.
{"formula": "GdPdP", "space_group": "P6_3/mmc", "property": "relaxed structure and formation energy", "method": {"name": "r²SCAN", "program": "dft", "known_error": "On compounds other than oxides and halides in our tests, it missed measured formation enthalpies by 0.06 eV per atom and volumes by 1.6% on average. Its competing phases and elements may have used any of our builds. Put on one zero, their energies agreed within 0.13 meV per atom in nine of ten, but about one magnetic run in fifty ended in another state."}, "notes": ["A learned potential took the relaxation's first steps, and DFT finished it. No distortion of lower symmetry was looked for, except any that an order of spins or orbitals brings, so the crystal may be unstable against one.", "The hull is built from a list of measured and predicted phases of these elements, in the same method. Most of those were relaxed by a learned potential and then loosely by DFT, which in a few left the potential's cell as it was.", "In our tests the cohesive energies of 22 transition metals missed by 0.4 eV per atom on average, and a compound carries its elements' errors in proportion.", "The states at the Fermi level are averaged over about 0.1 eV.", "r²SCAN can choose the wrong magnetic order in a metal."], "structure": {"cell": {"a": 4.168, "c": 7.653}, "sites": [["Gd", "2a", 0, 0, 0], ["Pd", "2c", "1/3", "2/3", 0.25], ["P", "2d", "1/3", "2/3", 0.75]], "relaxed_in": "r²SCAN", "before_relaxation": {"source": "a calculated one from the Materials Project", "space_group": "P6_3/mmc", "cell": {"a": 4.168, "c": 7.666}, "sites": [["Gd", "2a", 0, 0, 0], ["Pd", "2c", "1/3", "2/3", 0.25], ["P", "2d", "1/3", "2/3", 0.75]]}}, "values": {"formation_energy_eV_per_atom": -1.354, "energy_above_hull_meV_per_atom": 0, "cohesive_energy_eV_per_atom": 5.19, "band_gap_eV": 0.0, "states_at_fermi_level_per_eV_per_atom": 0.28, "unenhanced_sommerfeld_coefficient_mJ_per_K2_per_mol_of_atoms": 0.65, "density_g_per_cm3": 8.5, "volume_Å3_per_atom": 19.19, "magnetic_order": "ferromagnetic", "kind_of_order_is_decided_in_this_method": true, "net_moment_μB_per_formula_unit": 7.09, "dimensions_of_bonding": 3, "is_polar": false, "nearest_neighbours_Å": {"Pd–P": 2.41, "Gd–P": 3.07}, "neighbours": {"Gd": "6 P at 3.07 Å and 6 Pd at 3.07 Å [GdP₆ octahedron, angles 85 to 95°]", "Pd": "3 P at 2.41 Å and 6 Gd at 3.07 Å [PdP₃ trigonal plane]", "P": "3 Pd at 2.41 Å and 6 Gd at 3.07 Å"}, "shortest_distances_of_other_pairs_Å": {"Gd–Gd": 3.83}, "lowest_mixture_of_other_formulas": [{"formula": "GdPd3P", "space_group": "P4/nmm", "share_of_atoms": 0.556, "formation_energy_eV_per_atom": -0.934, "structure_is_by_analogy": true}, {"formula": "GdP", "space_group": "Fm-3m", "share_of_atoms": 0.444, "formation_energy_eV_per_atom": -1.79, "structure_is_from": "the Materials Project"}], "energy_above_that_mixture_meV_per_atom": -39}, "notes_on_the_results": {"notes": ["Through its 6 P, Gd shares faces with 2 Gd, edges with 6 Gd and 6 Pd, and corners with 12 Gd (Gd–P–Gd 134°) and 6 Pd. Through its 3 P, Pd shares edges with 6 Gd, and corners with 6 Gd and 6 Pd (Pd–P–Pd 120°).", "The formation energy is relative to ferromagnetic hcp Gd, fcc Pd (ferromagnetic in r²SCAN, unlike the real metal; the moments lower that metal by about 10 meV per Pd atom) and black P (measured enthalpies usually start from red P or else from white P, which lies higher).", "Learned potentials relaxed some other structures of this formula and put them higher, and DFT didn't calculate them, so one may still be lower. The nearest are in space groups P-6m2 and Pnma, and are estimated to lie about 20 and 35 meV per atom higher.", "The relaxed crystal is itself among the listed phases, one from the Materials Project, and the Materials Project or the COD lists a sample in its space group.", "Its electrons could fill whole bands, but these overlap the next by at least 1.82 eV."]}, "run_times": {"relaxation_and_ground_state": ["r²SCAN single point, 11 runs (spin-polarised): from 7 s (6 atoms, 108 k-points) to 31 s (12 atoms, 243 k-points, light settings) on 4 vCPUs (AMD EPYC), summing to 2.6 min.", "r²SCAN single point, 7 runs (spin-polarised): from 10 s (6 atoms, 1,152 k-points) to 57 s (24 atoms, 216 k-points, light settings) on 16 vCPUs, summing to 2.8 min.", "r²SCAN relaxation, 6 runs (spin-polarised): from 7 s (6 atoms, 405 k-points, 5 steps) to 37 s (12 atoms, 576 k-points, 4 steps) on 16 vCPUs, summing to 95 s.", "r²SCAN single point with band energies (6 atoms, 1,152 k-points, bands at 168 k-points, spin-polarised): 13 s on 16 vCPUs (AMD EPYC).", "Together these used 83 vCPU-minutes."]}}